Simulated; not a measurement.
{"formula": "TiIr5Ga4", "space_group": "P4/mmm", "property": "relaxed structure and formation energy", "method": {"name": "r²SCAN", "program": "our DFT code", "known_error": "On alloys and other crystals with few anions or none in our tests, it missed measured formation enthalpies by 0.05 eV per atom and volumes by 1.5% on average. Its competing phases and elements may have used any of our builds. Put on one zero, their energies agreed within 0.13 meV per atom in nine of ten, but about one magnetic run in fifty ended in another state."}, "notes": ["A learned potential took the relaxation's first steps, and DFT finished it. No distortion of lower symmetry was looked for, except any that an order of spins or orbitals brings, so the crystal may be unstable against one.", "The values with spin–orbit coupling rest on a further run, with no atom moved and the spins started along c. All the others leave it out. In our tests on six compounds, our DFT code and VASP differed by 0.01 eV per atom on average in the coupling's effect on the formation energy.", "The hull is built from a list of measured and predicted phases of these elements, in the same method. Most of those were relaxed by a learned potential and then loosely by DFT, which in a few left the potential's cell as it was.", "In our tests the cohesive energies of 22 transition metals missed by 0.4 eV per atom on average, and a compound carries its elements' errors in proportion.", "The states at the Fermi level are averaged over about 0.1 eV.", "A label such as Ir1 counts that element's sites, in the structure's order.", "The formation energy is relative to ω-Ti (lower in r²SCAN than its usual form), fcc Ir and α-Ga.", "Our list of phases has no other structure of this formula, so none was compared."], "caution": "Some of these results are doubtful; see the notes after them.", "structure": {"cell": {"a": 3.089, "c": 14.797}, "sites": [["Ti", "1a", 0, 0, 0], ["Ir", "1d", 0.5, 0.5, 0.5], ["Ir", "2h", 0.5, 0.5, 0.1002], ["Ir", "2h", 0.5, 0.5, 0.3002], ["Ga", "2g", 0, 0, 0.202], ["Ga", "2g", 0, 0, 0.4002]], "relaxed_in": "r²SCAN", "before_relaxation": {"source": "a calculated one from the Alexandria database", "space_group": "P4/mmm", "cell": {"a": 3.12, "c": 14.932}, "sites": [["Ti", "1a", 0, 0, 0], ["Ir", "1d", 0.5, 0.5, 0.5], ["Ir", "2h", 0.5, 0.5, 0.0993], ["Ir", "2h", 0.5, 0.5, 0.2996], ["Ga", "2g", 0, 0, 0.2009], ["Ga", "2g", 0, 0, 0.4001]]}}, "values": {"formation_energy_eV_per_atom": -0.539, "energy_above_hull_meV_per_atom": 94, "cohesive_energy_eV_per_atom": 5.7, "band_gap_eV": 0.0, "states_at_fermi_level_per_eV_per_atom": 0.44, "unenhanced_sommerfeld_coefficient_mJ_per_K2_per_mol_of_atoms": 1.04, "density_g_per_cm3": 15.15, "volume_Å3_per_atom": 14.12, "magnetic_order": "antiferromagnetic", "kind_of_order_is_decided_in_this_method": false, "net_moment_μB_per_formula_unit": 0.0, "formation_energy_with_spin_orbit_eV_per_atom": -0.514, "band_gap_with_spin_orbit_eV": 0.0, "states_at_fermi_level_with_spin_orbit_per_eV_per_atom": 0.5, "dimensions_of_bonding": 3, "is_polar": false, "nearest_neighbours_Å": {"Ir–Ga": 2.62, "Ti–Ir": 2.64}, "neighbours": {"Ti": "8 Ir at 2.64 Å, 2 Ga at 2.99 Å and 4 Ti at 3.09 Å", "Ir1": "8 Ga at 2.64 Å and 6 Ir (2 at 2.96 and 4 at 3.09 Å)", "Ir2": "4 Ti at 2.64 Å, 4 Ga at 2.65 Å and 6 Ir (2 at 2.96 and 4 at 3.09 Å)", "Ir3": "8 Ga (4 at 2.62 and 4 at 2.64 Å) and 6 Ir (2 at 2.96 and 4 at 3.09 Å)", "Ga1": "8 Ir (4 at 2.62 and 4 at 2.65 Å), 5 Ga (1 at 2.93 and 4 at 3.09 Å) and 1 Ti at 2.99 Å", "Ga2": "8 Ir at 2.64 Å and 6 Ga (1 at 2.93, 1 at 2.95 and 4 at 3.09 Å)"}, "lowest_mixture_of_other_formulas": [{"formula": "Ir3Ga5", "space_group": "P-4n2", "share_of_atoms": 0.6, "formation_energy_eV_per_atom": -0.517, "structure_is_from": "the Materials Project"}, {"formula": "TiIr3", "space_group": "Pm-3m", "share_of_atoms": 0.3, "formation_energy_eV_per_atom": -0.782, "structure_is_from": "the Materials Project"}, {"formula": "Ir2TiGa", "space_group": "I4/mmm", "share_of_atoms": 0.1, "formation_energy_eV_per_atom": -0.874, "structure_is_from": "OQMD"}], "energy_above_that_mixture_meV_per_atom": 94}, "notes_on_the_results": {"notes": ["The magnetic order is undecided, since the lowest states are too close to rank with confidence. DFT often gives a metal weak moments that the real one lacks, so this one's may not be real.", "Spin–orbit coupling takes its largest spin moment from 0.18 to 0.09 μB."]}, "run_times": {"relaxation_and_ground_state": ["The learned potential PET-MAD, first guess at the structure, which DFT may not use (10 atoms): 8 s on 4 vCPUs (AMD EPYC).", "Our DFT code, r²SCAN single point, 10 runs: from 6 s (10 atoms, 256 k-points, light settings) to 83 s (20 atoms, 128 k-points, spin-polarised, light settings) on 4 vCPUs, summing to 5.2 min.", "Our DFT code, r²SCAN single point, 6 runs (spin-polarised): from 13 s (10 atoms, 676 k-points) to 40 s (20 atoms, 128 k-points, light settings) on 16 vCPUs (Intel Xeon), summing to 2.7 min.", "Our DFT code, r²SCAN relaxation (10 atoms, 288 k-points, spin-polarised, 5 steps): 19 s on 16 vCPUs (Intel Xeon).", "Our DFT code, r²SCAN single point with band energies (20 atoms, 338 k-points, bands at 120 k-points, spin-polarised): 42 s on 16 vCPUs (Intel Xeon).", "Our DFT code, r²SCAN single point with density of states (20 atoms, 98 k-points, 784-point k-mesh for the density of states, spin-polarised): 28 s on 16 vCPUs (Intel Xeon).", "Our DFT code, r²SCAN+SOC single point with density of states (20 atoms, 98 k-points, 784-point k-mesh for the density of states): 1.9 min on 16 vCPUs (Intel Xeon).", "Together these used 2.0 vCPU-hours."]}}